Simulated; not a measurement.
{"formula": "Cs2Pt3S4", "space_group": "Fmmm", "property": "lattice thermal conductivity", "of": {"temperature_K": 600}, "method": {"name": "the phonons' Boltzmann equation with three-phonon, four-phonon and isotope scattering, and wave-like tunnelling between branches, on forces from r²SCAN+rVV10", "program": "The DFT code, phono3py 4.13 and FourPhonon 1.3, with our own scripts for the force constants", "known_error": "In our test of r²SCAN near 300 K on 44 crystals that are bonded in three dimensions, it lay typically 13% above single crystals' measured values and 50% above polycrystals', and one in ten was off by a factor of 2."}, "notes": ["The conductivity is a mean over directions, for the perfect lattice as it is at 0 K, whether or not that survives to this temperature.", "The force constants were fitted to the forces in 132 randomly displaced supercells, with Born charges found by perturbation theory with r²SCAN.", "The strongest bonds set the cubic forces' share, which says little of a loosely held atom.", "The carriers' medians are weighted by the heat that each mode carries, and that of the free path needn't be the product of the other two. These medians follow whichever modes still carry the heat, so more scattering can raise them.", "The carriers' speed along a direction is only its part that way, and the figures that name no direction are of the mean.", "Branches are counted from the lowest at each wavevector.", "The phonons' mesh has 1,100 wavevectors, and a listed mode's share of the heat is that of all its equivalent wavevectors together. The modes nearest Γ also stand for the longer waves that the mesh misses, so their shares, and those of the lowest frequencies, depend on the mesh. The four-phonon rates are sampled at random, so the lifetime and share of a mode that is scattered mostly that way can be far off.", "Tunnelling between branches is in the conductivity, and is left out of the shares of the heat and of the medians.", "An element's sites are numbered in the order in which the structure lists them.", "Wavevectors q are in the reciprocal axes of the conventional cell.", "The values leave out spin–orbit coupling.", "The remaining notes are on the crystal's structure and ground state.", "The gap in r²SCAN+rVV10 is typically 20 to 30% too narrow, by our tests."], "caution": "The crystal's structure or ground state is in some doubt; see the notes after the results.", "structure": {"cell": {"a": 6.414, "b": 10.937, "c": 13.447}, "sites": [["Cs", "8i", 0, 0, 0.3444], ["Pt", "4a", 0, 0, 0], ["Pt", "8e", 0.25, 0.25, 0], ["S", "16m", 0, 0.168, 0.1098]], "relaxed_in": "r²SCAN+rVV10", "starting_structure": "a measured one from the Crystallography Open Database"}, "values": {"conductivity_W_per_m_K": 1.6, "conductivity_by_axis_W_per_m_K": {"a": 2.4, "b": 2.1, "c": 0.31}, "isotopically_pure_conductivity_W_per_m_K": 1.6, "conductivity_in_100_nm_grains_W_per_m_K": 1.4, "conductivity_by_axis_within_one_100_nm_grain_W_per_m_K": {"a": 2.1, "b": 1.9, "c": 0.26}, "frequency_below_which_heat_is_carried_in_100_nm_grains_cm-1": {"50%": 71, "90%": 150}, "percent_of_heat_by_the_lowest_three_branches_in_100_nm_grains": 46, "lattice_thermal_diffusivity_mm2_per_s": 1.0, "isochoric_heat_capacity_MJ_per_m3_K": 1.55, "heat_carriers": {"median_free_path_nm": 7.3, "median_speed_km_per_s": 1.5, "median_lifetime_ps": 4.8, "percent_of_heat_capacity_that_carries_half_the_heat": 6.0}, "heat_carriers_along_the_best_direction": {"median_speed_km_per_s": 1.4, "median_lifetime_ps": 4.7, "percent_of_heat_capacity_that_carries_half_the_heat": 3.9}, "heat_carriers_along_the_worst_direction": {"median_speed_km_per_s": 0.86, "median_lifetime_ps": 12, "percent_of_heat_capacity_that_carries_half_the_heat": 0.3}, "frequency_below_which_heat_is_carried_cm-1": {"50%": 51, "90%": 148}, "percent_of_heat_by_frequency_cm-1": {"0 to 20": 11, "20 to 40": 29, "40 to 60": 13, "60 to 80": 10, "80 to 100": 16, "100 to 120": 7, "120 to 140": 2, "140 to 160": 5, "160 to 180": 2, "over 180": 5}, "percent_of_heat_by_branch": {"1": 14, "2": 15, "3": 21, "4": 1, "5": 1, "6": 1, "7 to 27": 48}, "modes_that_carry_the_most_heat": [{"branch": 3, "at": "q = (1/11, 1/5, 0)", "equivalent_wavevectors": 4, "frequency_cm-1": 25, "speed_km_per_s": 3.2, "lifetime_ps": 24, "percent_of_heat": 1.7}, {"branch": 3, "at": "q = (1/11, 1/5, 1/5)", "equivalent_wavevectors": 8, "frequency_cm-1": 27, "speed_km_per_s": 3.0, "lifetime_ps": 15, "percent_of_heat": 1.7}, {"branch": 3, "at": "q = (0, 1/5, 0)", "equivalent_wavevectors": 2, "frequency_cm-1": 21, "speed_km_per_s": 3.3, "lifetime_ps": 30, "percent_of_heat": 1.6}, {"branch": 3, "at": "q = (1/11, 0, 1/5)", "equivalent_wavevectors": 4, "frequency_cm-1": 17, "speed_km_per_s": 3.0, "lifetime_ps": 23, "percent_of_heat": 1.3}, {"branch": 3, "at": "q = (0, 1/5, 1/5)", "equivalent_wavevectors": 4, "frequency_cm-1": 22, "speed_km_per_s": 3.0, "lifetime_ps": 15, "percent_of_heat": 1.0}, {"branch": 3, "at": "q = (1/11, 0, 0)", "equivalent_wavevectors": 2, "frequency_cm-1": 16, "speed_km_per_s": 3.3, "lifetime_ps": 26, "percent_of_heat": 1.0}, {"branch": 3, "at": "q = (2/11, 1/5, 0)", "equivalent_wavevectors": 4, "frequency_cm-1": 36, "speed_km_per_s": 3.0, "lifetime_ps": 15, "percent_of_heat": 0.7}, {"branch": 3, "at": "q = (2/11, 1/5, 1/5)", "equivalent_wavevectors": 8, "frequency_cm-1": 37, "speed_km_per_s": 2.9, "lifetime_ps": 8.6, "percent_of_heat": 0.7}], "heat_capacity_weighted_anharmonic_linewidth_percent_of_frequency": 2.7, "that_linewidth_without_four_phonon_scattering_percent": 1.5, "cubic_forces_at_classical_thermal_displacements_percent_of_harmonic": 28, "four_phonon_percent_of_heat_carrying_phonons_scattering": 21, "tunnelling_percent_of_conductivity": 7}, "ground_state": {"method": "r²SCAN+rVV10", "program": "dft", "energy_above_hull_meV_per_atom": 0, "magnetic_order": "none"}, "notes_on_the_results": {"notes": ["The conductivity would be 32% higher without four-phonon scattering, and 1% lower in the relaxation-time approximation.", "Our own correction for the longest sound waves, which phono3py's mesh samples poorly, gives 5% of the conductivity.", "The grains' walls are taken to scatter every phonon. The conductivity in grains includes 0.11 W/(m K) of tunnelling, which was calculated again with the walls' scattering added to the modes' widths. The values by axis within one grain include tunnelling.", "Tunnelling isn't calculated again for the mean values without four-phonon scattering and with one isotope of each element, but is held at 0.11 W/(m K).", "By the fitted force constants, the lowest optical mode at Γ is 53 cm⁻¹, moving the atoms mostly along b, with 100% of its kinetic energy on Cs; and the lowest mode of the waves that double the cell, at the zone-boundary point q = (0, 0, 1), is 18 cm⁻¹, moving the atoms mostly along a, with 71% of its kinetic energy on Pt (48% on Pt2 and 23% on Pt1), 15% on S and 13% on Cs. Under 40 cm⁻¹ the fit can be off by tens of cm⁻¹, and can hide a weak instability. A mode can be low because its atoms are heavy, so these shares needn't show which atom is held most loosely.", "A separate calculation of its harmonic spectrum, by frozen waves, found no imaginary mode at its own wavevectors.", "The remaining notes are on the crystal's structure and ground state.", "Learned potentials relaxed some other structures of this formula and put them higher, and DFT didn't calculate them, so one may still be lower."]}, "run_times": {"this_property": ["Drawing of randomly displaced supercells: 1 s on 4 vCPUs (AMD EPYC).", "r²SCAN+rVV10 single point, 124 runs: from 7 s (36 atoms, 6 k-points) to 20 s (45 atoms, 9 k-points) on 16 vCPUs (AMD EPYC), summing to 24 min.", "r²SCAN+rVV10 single point, 12 runs (27 atoms): from 16 s (2×2×2 k-mesh) to 25 s (9 k-points) on 4 vCPUs (AMD EPYC), summing to 3.7 min.", "r²SCAN DFPT permittivity and Born charges with their ground state (9 atoms, 60 k-points, further k-points of its own for the field's response): 14 s on 16 vCPUs (AMD EPYC).", "phono3py and FourPhonon, phonon Boltzmann transport with three-phonon scattering and randomly sampled four-phonon processes, after a fit of force constants to given forces (9 atoms, 1,100 three-phonon q-points): 5.2 min on 16 vCPUs (AMD EPYC).", "Together these used 8.1 vCPU-hours."]}}